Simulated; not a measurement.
{"formula": "InSbTe3", "space_group": "R3m", "property": "band gap under pressure", "method": {"name": "r²SCAN+rVV10, from cells of slightly less and more volume with the shape and atoms relaxed, at 0 K", "program": "dft", "known_error": "In our tests of r²SCAN on nine mostly stiff crystals without moments, the gap's dE/d ln V was on average 1.0 eV from the measured one and its dE/dP 7 meV per GPa, though a soft crystal's error per GPa can be many times that."}, "notes": ["Its molecules, chains or layers are only weakly bound to one another, so the modulus, and any slope per GPa, is rough.", "The remaining notes are on the crystal's structure and ground state.", "Without spin–orbit coupling, a narrow gap in r²SCAN+rVV10 of a compound of Sb, Te, Hg or Tl can be too wide as well as too narrow.", "With spin–orbit coupling a gap in r²SCAN+rVV10 is usually too narrow, so it needn't be nearer the real one than the gap without."], "caution": "Some of these results are doubtful; see the notes after them.", "values": {"gap_slope_with_pressure_meV_per_GPa": -121, "gap_slope_with_log_volume_eV": 3.34, "least_direct_gap_slope_with_log_volume_eV": 2.54, "hydrostatic_bulk_modulus_GPa": 27.6}, "structure": {"cell": {"a": 4.277, "c": 30.42}, "sites": [["In", "3a", 0, 0, 0], ["Sb", "3a", 0, 0, 0.205], ["Te", "3a", 0, 0, 0.3826], ["Te", "3a", 0, 0, 0.604], ["Te", "3a", 0, 0, 0.8165]], "relaxed_in": "r²SCAN+rVV10", "starting_structure": "a calculated one, made by putting other elements into a structure from the Materials Project or the Crystallography Open Database and relaxing it with the learned potential PET-OMat"}, "ground_state": {"method": "r²SCAN+rVV10", "program": "dft", "energy_above_hull_meV_per_atom": 15, "band_gap_eV": 0.11, "band_gap_with_spin_orbit_eV": 0.0, "magnetic_order": "none"}, "notes_on_the_results": {"notes": ["With 1% less and more volume (steps of 0.01 in ln V), and the shape and atoms relaxed, the pressure changes by +0.29 and −0.26 GPa, which is a bulk modulus of 27.6 GPa. Each 1% of volume changes a by 0.15% and c by 0.70%.", "The r²SCAN+rVV10 gap changes by −32 meV when squeezed and by +34 meV when stretched, so dE/d ln V is 3.34 eV and dE/dP is −121.0 meV per GPa.", "The least direct gap changes by −26 meV when squeezed and by +25 meV when stretched, so its dE/d ln V is 2.54 eV and its dE/dP is −92.2 meV per GPa.", "Spin–orbit coupling closes the gap in r²SCAN+rVV10, so these values, which leave it out, may be far off."]}, "run_times": {"this_property": ["r²SCAN+rVV10 relaxation in a fixed cell, 5 runs (5 atoms, 338 k-points): from 9 s (1 step) to 38 s (5 steps) on 16 vCPUs (AMD EPYC), summing to 2.0 min.", "r²SCAN+rVV10 single point with band energies, 3 runs (5 atoms, 169 k-points, bands at 91 k-points): 20 to 33 s each on 4 vCPUs (AMD EPYC), summing to 78 s.", "Together these used 38 vCPU-minutes."]}}